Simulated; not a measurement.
{"formula": "Rb3Bi5Cu2S10", "space_group": "Pnnm", "property": "electric field gradients and quadrupole couplings", "method": {"name": "r²SCAN+rVV10", "program": "dft", "known_error": "In our tests on 74 crystals, 83 quadrupole couplings of various elements lay typically 10% from the measured ones, and within 25% four times in five, though small ones can be far off."}, "notes": ["The gradients are for atoms at rest. Vzz is the tensor's principal value of largest size. A coupling is the size of eQVzz/h, for the isotope's tabulated quadrupole moment Q (Stone, IAEA, INDC(NDS)-0833, 2021, and for Bi arXiv:2503.19488). A site's number counts its element's sites in the structure's order. The gradients are calculated with harder PAW data than usual, which can change the gradients at elements other than Bi by about a tenth.", "Spin–orbit coupling is left out, which can move the gradients at and beside Bi. In our tests it moved some heavy elements' by next to nothing, and Bi's in Bi₂Se₃ by over half.", "The remaining notes are on the crystal's structure and ground state.", "The ground state's band edges weren't searched for again with spin–orbit coupling, so its gap with that may be too wide. The ground state's two gaps alone don't show whether spin–orbit coupling has inverted the bands.", "r²SCAN+rVV10 puts Cu's and Ag's filled d levels too high, so such a compound's gap is typically 0.6 to 1.1 eV too narrow, and can close.", "With spin–orbit coupling a gap in r²SCAN+rVV10 is usually too narrow, unless the bands are inverted, so it needn't be nearer the real one than the gap without."], "caution": "Some of these results are doubtful; see the notes after them.", "structure": {"cell": {"a": 14.574, "b": 17.741, "c": 4.037}, "sites": [["Rb", "2a", 0, 0, 0], ["Rb", "4g", 0.4753, 0.2495, 0], ["Bi", "2c", 0, 0.5, 0], ["Bi", "4g", 0.2637, 0.6061, 0], ["Bi", "4g", 0.2837, 0.9062, 0], ["Cu", "4g", 0.2172, 0.2572, 0], ["S", "4g", 0.095, 0.3615, 0], ["S", "4g", 0.1251, 0.1503, 0], ["S", "4g", 0.2031, 0.7711, 0], ["S", "4g", 0.3313, 0.4664, 0], ["S", "4g", 0.3805, 0.0567, 0]], "relaxed_in": "r²SCAN+rVV10", "starting_structure": "a measured one from the Crystallography Open Database"}, "values": {"sites": {"Rb1": {"Vzz_1e21_V_per_m2": -5.81, "asymmetry": 0.21, "isotope": "87Rb", "quadrupole_coupling_size_MHz": 18.8, "highest_NQR_line_MHz": 9.45}, "Rb2": {"Vzz_1e21_V_per_m2": -3.03, "asymmetry": 0.46, "isotope": "87Rb", "quadrupole_coupling_size_MHz": 9.79, "highest_NQR_line_MHz": 5.07}, "Bi1": {"Vzz_1e21_V_per_m2": -17.5, "asymmetry": 0.16, "Vzz_axis": "towards a neighbouring S", "isotope": "209Bi", "quadrupole_coupling_size_MHz": 179, "highest_NQR_line_MHz": 29.8}, "Bi2": {"Vzz_1e21_V_per_m2": -16.6, "asymmetry": 0.21, "Vzz_axis": "at 33° to its shortest bond (to S)", "isotope": "209Bi", "quadrupole_coupling_size_MHz": 169, "highest_NQR_line_MHz": 28.1}, "Bi3": {"Vzz_1e21_V_per_m2": -9.68, "asymmetry": 0.28, "Vzz_axis": "towards a neighbouring S", "isotope": "209Bi", "quadrupole_coupling_size_MHz": 98.7, "highest_NQR_line_MHz": 16.3}, "Cu": {"Vzz_1e21_V_per_m2": 6.5, "asymmetry": 0.1, "isotope": "63Cu", "quadrupole_coupling_size_MHz": 34.6, "highest_NQR_line_MHz": 17.3}, "S1": {"Vzz_1e21_V_per_m2": 3.36, "asymmetry": 0.51, "isotope": "33S", "quadrupole_coupling_size_MHz": 5.63, "highest_NQR_line_MHz": 2.93}, "S2": {"Vzz_1e21_V_per_m2": -7.17, "asymmetry": 0.57, "isotope": "33S", "quadrupole_coupling_size_MHz": 12.0, "highest_NQR_line_MHz": 6.33}, "S3": {"Vzz_1e21_V_per_m2": 6.07, "asymmetry": 0.89, "isotope": "33S", "quadrupole_coupling_size_MHz": 10.2, "highest_NQR_line_MHz": 5.72}, "S4": {"Vzz_1e21_V_per_m2": 5.1, "asymmetry": 0.11, "isotope": "33S", "quadrupole_coupling_size_MHz": 8.56, "highest_NQR_line_MHz": 4.29}, "S5": {"Vzz_1e21_V_per_m2": -6.11, "asymmetry": 0.31, "isotope": "33S", "quadrupole_coupling_size_MHz": 10.3, "highest_NQR_line_MHz": 5.21}}}, "ground_state": {"method": "r²SCAN+rVV10", "program": "dft", "energy_above_hull_meV_per_atom": 1, "magnetic_order": "none"}, "notes_on_the_results": {"notes": ["By Löwdin's projections, Bi1's p orbital along the axis of Vzz holds 0.75 electrons, and the two across it 0.71 each on average; Bi2's p orbital along the axis of Vzz holds 0.77 electrons, and the two across it 0.71 each on average; Bi3's p orbital along the axis of Vzz holds 0.73 electrons, and the two across it 0.72 each on average. These counts move charge from anions to cations, so they compare only between sites with like neighbours, and to about 0.03 electron. In our tests an imbalance of under 0.2 electron followed the gradient poorly.", "Where the asymmetry is near 1, Vzz's sign and axis say little."]}, "run_times": {"this_property": ["r²SCAN+rVV10 single point with electric field gradients (40 atoms, 60 k-points, 800 eV cutoff): 2.6 min on 16 vCPUs (AMD EPYC).", "r²SCAN+rVV10 single point (40 atoms, 60 k-points): 59 s on 16 vCPUs (AMD EPYC).", "Together these used 57 vCPU-minutes."]}}